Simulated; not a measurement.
{"formula": "Tl4US4", "space_group": "C2/m", "property": "Bader charges", "method": {"name": "r²SCAN+rVV10, with Bader's analysis of the density", "program": "our DFT code", "known_error": "In our tests on over 100 crystals, our DFT code's and VASP's mean charges of an element differed by 0.01 e in the median, and by about 0.3 e at most, in perchlorates, where our DFT code's match a calculation with all the electrons."}, "notes": ["Sites are numbered by element in the order of the structure's list, and are given only where an element's atoms differ by 0.05 e or more.", "A Bader charge is not an oxidation state: in a salt it's usually smaller, and in an alloy it also counts how the atoms share the space.", "Our own script averages the atoms' charges, and gives any maximum of the density on a bond between two like atoms of a non-metal or metalloid to those atoms.", "The values leave out spin–orbit coupling.", "The remaining notes are on the crystal's structure and ground state.", "A partly filled 5f shell has several states in r²SCAN, and a calculation can end in one that is up to 0.1 eV per atom above the lowest, with another gap and another ranking of the magnetic orders.", "The ground state's moments on uranium are the spins alone, without the orbital moments that spin–orbit coupling brings. The real moments on uranium, and their order, may be quite different, or they may vanish.", "r²SCAN puts the filled 5f levels of uranium too high and the empty ones too low, so the real gap may be much wider than r²SCAN's. The ground state leaves out spin–orbit coupling, which may narrow or close its gap.", "r²SCAN+rVV10 can choose the wrong magnetic order, or give one to a crystal that really has none."], "caution": "The crystal's structure or ground state is in some doubt; see the notes after the results.", "structure": {"cell": {"a": 13.779, "b": 4.112, "c": 10.352, "beta": 121.51}, "sites": [["Tl", "4i", 0.1893, 0, 0.7644], ["Tl", "4i", 0.418, 0, 0.6008], ["U", "2a", 0, 0, 0], ["S", "4i", 0.1698, 0, 0.2898], ["S", "4i", 0.3958, 0, 0.0577]], "relaxed_in": "r²SCAN+rVV10", "starting_structure": "a calculated one from the Alexandria database"}, "values": {"mean_charges_e": {"Tl": 0.54, "U": 2.1, "S": -1.06}, "charges_of_unlike_sites_e": {"S1": -1.03, "S2": -1.1}, "mean_basin_volumes_Å3": {"Tl": 30.1, "U": 19.8, "S": 27.5}}, "ground_state": {"method": "r²SCAN+rVV10", "program": "our DFT code", "energy_above_hull_meV_per_atom": 0, "magnetic_order": "ferromagnetic", "kind_of_order_is_decided_in_this_method": false}, "notes_on_the_results": {"notes": ["The remaining notes are on the crystal's structure and ground state.", "The magnetic order is undecided, since the states that were compared may fill their orbitals differently."]}, "run_times": {"this_property": ["Our DFT code, r²SCAN+rVV10 single point with Bader charges (9 atoms, 144 k-points, spin-polarised): 2.5 min on 16 vCPUs (Intel Xeon)."]}}